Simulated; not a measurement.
{"formula": "Ba3P6O6N8", "space_group": "P-3", "property": "lattice thermal conductivity", "of": {"temperature_K": 300}, "method": {"name": "the phonons' Boltzmann equation with three-phonon, four-phonon and isotope scattering, and wave-like tunnelling between branches, on forces from r²SCAN", "program": "The DFT code, phono3py 4.13 and FourPhonon 1.3, with our own scripts for the force constants", "known_error": "In our test of r²SCAN near 300 K on 44 crystals that are bonded in three dimensions, it lay typically 13% above single crystals' measured values and 50% above polycrystals', and one in ten was off by a factor of 2."}, "notes": ["The conductivity is a mean over directions, for the perfect lattice as it is at 0 K, whether or not that survives to this temperature.", "The force constants were fitted to the forces in 62 randomly displaced supercells, with Born charges found by perturbation theory with r²SCAN.", "The strongest bonds set the cubic forces' share, which says little of a loosely held atom.", "The carriers' medians are weighted by the heat that each mode carries, and that of the free path needn't be the product of the other two. These medians follow whichever modes still carry the heat, so more scattering can raise them.", "Branches are counted from the lowest at each wavevector.", "The phonons' mesh has 343 wavevectors, and a listed mode's share of the heat is that of all its equivalent wavevectors together. The modes nearest Γ also stand for the longer waves that the mesh misses, so their shares, and those of the lowest frequencies, depend on the mesh.", "Tunnelling between branches is in the conductivity, and is left out of the shares of the heat and of the medians.", "The grains' walls are taken to scatter every phonon. The values by axis within one grain have the bulk crystal's tunnelling.", "An element's sites are numbered in the order in which the structure lists them.", "Wavevectors q are in the reciprocal axes of the conventional cell.", "The remaining notes are on the crystal's structure and ground state.", "The gap in r²SCAN is typically 20 to 30% too narrow, by our tests."], "values": {"conductivity_W_per_m_K": 4.2, "conductivity_by_axis_W_per_m_K": {"a": 4.8, "b": 4.8, "c": 3.0}, "isotopically_pure_conductivity_W_per_m_K": 4.2, "conductivity_in_100_nm_grains_W_per_m_K": 3.0, "conductivity_by_axis_within_one_100_nm_grain_W_per_m_K": {"a": 3.7, "b": 3.7, "c": 1.8}, "frequency_below_which_heat_is_carried_in_100_nm_grains_cm-1": {"50%": 91, "90%": 519}, "percent_of_heat_by_the_lowest_three_branches_in_100_nm_grains": 41, "lattice_thermal_diffusivity_mm2_per_s": 2.2, "isochoric_heat_capacity_MJ_per_m3_K": 1.96, "heat_carriers": {"median_free_path_nm": 22, "median_speed_km_per_s": 2.7, "median_lifetime_ps": 9.6, "percent_of_heat_capacity_that_carries_half_the_heat": 1.0}, "frequency_below_which_heat_is_carried_cm-1": {"50%": 61, "90%": 445}, "percent_of_heat_by_frequency_cm-1": {"0 to 100": 67, "100 to 200": 12, "200 to 300": 6, "300 to 400": 4, "400 to 500": 3, "500 to 600": 4, "over 600": 3}, "percent_of_heat_by_branch": {"1": 16, "2": 19, "3": 21, "4": 4, "5": 2, "6": 4, "7 to 69": 33}, "modes_that_carry_the_most_heat": [{"branch": 3, "at": "q = (1/7, 0, 0)", "equivalent_wavevectors": 6, "frequency_cm-1": 50, "speed_km_per_s": 6.0, "lifetime_ps": 23, "percent_of_heat": 8.5}, {"branch": 3, "at": "q = (0, 0, 1/7)", "equivalent_wavevectors": 2, "frequency_cm-1": 42, "speed_km_per_s": 5.2, "lifetime_ps": 49, "percent_of_heat": 5.3}, {"branch": 2, "at": "q = (1/7, 0, 0)", "equivalent_wavevectors": 6, "frequency_cm-1": 31, "speed_km_per_s": 3.9, "lifetime_ps": 33, "percent_of_heat": 5.3}, {"branch": 1, "at": "q = (1/7, 0, 0)", "equivalent_wavevectors": 6, "frequency_cm-1": 22, "speed_km_per_s": 3.1, "lifetime_ps": 35, "percent_of_heat": 3.5}, {"branch": 1, "at": "q = (0, 1/7, 1/7)", "equivalent_wavevectors": 6, "frequency_cm-1": 39, "speed_km_per_s": 3.0, "lifetime_ps": 36, "percent_of_heat": 3.2}, {"branch": 2, "at": "q = (1/7, 0, 1/7)", "equivalent_wavevectors": 6, "frequency_cm-1": 37, "speed_km_per_s": 3.2, "lifetime_ps": 32, "percent_of_heat": 3.2}, {"branch": 3, "at": "q = (0, 1/7, 1/7)", "equivalent_wavevectors": 6, "frequency_cm-1": 56, "speed_km_per_s": 4.6, "lifetime_ps": 14, "percent_of_heat": 3.0}, {"branch": 2, "at": "q = (0, 1/7, 1/7)", "equivalent_wavevectors": 6, "frequency_cm-1": 42, "speed_km_per_s": 3.8, "lifetime_ps": 18, "percent_of_heat": 2.5}], "heat_capacity_weighted_anharmonic_linewidth_percent_of_frequency": 1.2, "cubic_forces_at_classical_thermal_displacements_percent_of_harmonic": 13, "four_phonon_percent_of_heat_carrying_phonons_scattering": 6, "tunnelling_percent_of_conductivity": 6}, "structure": {"cell": {"a": 7.419, "c": 6.333}, "sites": [["Ba", "1a", 0, 0, 0], ["Ba", "2d", "1/3", "2/3", 0.1146], ["P", "6g", 0.1763, 0.4002, 0.6027], ["O", "6g", 0.0772, 0.3679, 0.8211], ["N", "2d", "1/3", "2/3", 0.5724], ["N", "6g", 0.0229, 0.3283, 0.4019]], "relaxed_in": "r²SCAN", "starting_structure": "a measured one from the Crystallography Open Database"}, "ground_state": {"method": "r²SCAN", "program": "dft", "energy_above_hull_meV_per_atom": 0, "magnetic_order": "none"}, "notes_on_the_results": {"notes": ["The conductivity would be 7% higher without four-phonon scattering, and 1% lower in the relaxation-time approximation.", "Our own correction for the longest sound waves, which phono3py's mesh samples poorly, gives 15% of the conductivity.", "Tunnelling isn't calculated again for the mean values without four-phonon scattering, with one isotope of each element and in grains, but is held at 0.25 W/(m K).", "By the fitted force constants, the lowest optical mode at Γ is 64 cm⁻¹, moving the atoms mostly along c, with 90% of its kinetic energy on Ba (78% on Ba1 and 13% on Ba2); and the lowest mode of the waves that double the cell, at M, is 58 cm⁻¹, moving the atoms mostly along c, with 95% of its kinetic energy on Ba (92% on Ba1).", "A separate calculation of its harmonic spectrum, by frozen waves, found no imaginary mode at its own wavevectors."]}, "run_times": {"this_property": ["Drawing of randomly displaced supercells: 2 s on 4 vCPUs (AMD EPYC).", "r²SCAN single point, 50 runs: from 7 s (115 atoms, 2 k-points) to 24 s (115 atoms, 2×2×2 k-mesh) on 16 vCPUs (AMD EPYC), summing to 11 min.", "r²SCAN single point, 16 runs: from 14 s (69 atoms, 2 k-points) to 32 s (69 atoms, 4 k-points) on 4 vCPUs (AMD EPYC), summing to 5.6 min.", "r²SCAN DFPT permittivity and Born charges with their ground state (23 atoms, 36 k-points, further k-points of its own for the field's response): 14 s on 16 vCPUs (AMD EPYC).", "phono3py and FourPhonon, phonon Boltzmann transport with three-phonon scattering and randomly sampled four-phonon processes, after a fit of force constants to given forces (23 atoms, 343 three-phonon q-points): 4.5 min on 16 vCPUs (AMD EPYC).", "Together these used 4.5 vCPU-hours."]}}